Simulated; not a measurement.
{"formula": "Zr8C5N3", "space_group": "R-3m", "property": "vacancy", "of": {"defect": "Zr vacancy", "site": ["Zr", "6c", 0, 0, 0.2489], "charge": 0}, "method": {"name": "r²SCAN supercell, relaxed in a fixed cell", "program": "dft", "known_error": "In 25 pure metals the vacancy's energy was 0.3 eV from the measured one on average and up to 1.1 eV off; no alloy or metallic compound was checked, and of magnetic compounds only two oxides, whose O vacancies were 0.3 and 0.9 eV too high."}, "notes": ["It is in a supercell of 64 atoms that repeats every 9.3 Å.", "In the compound the chemical potential of Zr is at most its element's, and wherever it is lower, the vacancy costs less by as much.", "An element's sites are numbered in the order in which the structure lists them."], "structure": {"cell": {"a": 6.599, "c": 16.167}, "sites": [["Zr", "6c", 0, 0, 0.2489], ["Zr", "18h", 0.1663, 0.8337, 0.0837], ["C", "3a", 0, 0, 0], ["C", "3b", 0, 0, 0.5], ["C", "9d", 0.5, 0, 0.5], ["N", "9e", 0.5, 0, 0]], "relaxed_in": "r²SCAN", "starting_structure": "a guess, made by putting other elements into another crystal's structure, and relaxing or resizing it with learned potentials"}, "values": {"formation_energy_with_its_atom_put_in_its_element_eV": 5.8, "the_same_with_no_atom_moved_eV": 7.02, "element_as": "ω-Zr (space group P6/mmm, lower in r²SCAN than its usual form)", "change_of_net_moment_muB": 0.0}, "ground_state": {"method": "r²SCAN", "program": "dft", "energy_above_hull_meV_per_atom": 6, "magnetic_order": "none"}, "notes_on_the_results": {"notes": ["Of the sites that DFT relaxed, the cheapest is Zr1. The energy with no atom moved is rough, since it adds the gain by relaxing as found on the relaxation's coarser k-points.", "Relaxing moves the nearest atoms: 3 C by 0.10 Å outwards; 3 N by 0.15 Å outwards.", "The final run's finer k-points lowered the vacancy's energy by 0.40 eV, which is included. A learned potential (PET-OMat) gave DFT its first guesses, and found no other low minimum by pushing the atoms around this vacancy. Also relaxed: Zr2, 0.82 eV higher (its largest move is N's 0.14 Å). That comparison is only on the relaxation's coarser k-points."]}, "run_times": {"this_property": ["The learned potential PET-OMat, relaxations of a supercell with a vacancy (63 atoms, 2 defect positions): 29 s on 16 vCPUs (Intel Xeon).", "r²SCAN relaxation in a fixed cell, 3 runs (3×3×3 k-mesh, 4 steps): from 16 s (64 atoms) to 83 s (63 atoms) on 16 vCPUs, summing to 2.1 min.", "r²SCAN single point, 8 runs: from 18 s (16 atoms, 784 k-points) to 92 s (63 atoms, 3×3×3 k-mesh, spin-polarised) on 16 vCPUs, summing to 7.8 min.", "r²SCAN single point (16 atoms, 108 k-points): 16 s on 4 vCPUs (Intel Xeon).", "Together these used 2.8 vCPU-hours.", "Its runs, timed or not, include those on the perfect crystal, but not any shared ones behind its element's energy."]}}